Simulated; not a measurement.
{"series": "Responses to fields and strains: Fluorite oxides with 2 Ca on cation sites and 4 Ta on cation sites, in a cell of 32 formula units, stress-free", "what_changes": "the host", "about": "These values are gathered from the members' own records, and the series may have further members that aren't given here. A pair of members is compared in the methods that have both. The methods disagree on it if two put it in opposite orders, each by more than any stated margin, and it's otherwise too close to tell if one is within that margin. Signs are counted likewise. A percentage is null where the mean size is within the margin. Agreement between methods doesn't show that they're right.", "quantities": [{"quantity": "the polar phase's mean static permittivity", "methods_and_checks": ["DFT, for one domain at 0 K, from structures that the learned potential PET-MAD proposed. Each functional has its own relaxations. Against measurements, the static permittivity of stress-free cells in r²SCAN+rVV10 had errors of −31 to +145% (8 values) in HfO2 and its alloys and −11 to +27% (6 values) in ZrO2 and its alloys."], "members": [{"member": "Hf0.5Zr0.5O2", "r²SCAN+rVV10": 24.2, "r²SCAN": 25.3, "PBEsol": 25.5, "LDA": 23.9, "HSE06": 24.6}, {"member": "HfO2", "note": "Its own record lists a doubt. The polar phase's atoms moved further after its cell was relaxed, which leaves a stress of 0.6 GPa in r²SCAN+rVV10 and 0.5 GPa in r²SCAN.", "r²SCAN+rVV10": 22.7, "r²SCAN": 23.8, "PBEsol": 25.2, "LDA": 23.0, "HSE06": 23.6}, {"member": "ZrO2", "r²SCAN+rVV10": 27.4, "r²SCAN": 28.6, "PBEsol": 28.4, "LDA": 25.9, "HSE06": 27.2}], "agreement": {"margin": 0.3, "all methods": {"on_each_member's_sign": {"agree": 3, "disagree": 0}, "on_each_pair's_order": {"agree": 2, "disagree": 0, "too_close_to_tell": 1}}, "r²SCAN against r²SCAN+rVV10": {"on_each_member's_sign": {"agree": 3, "disagree": 0}, "on_each_pair's_order": {"agree": 3, "disagree": 0}, "mean_difference": 1.13, "mean_absolute_difference_as_percent_of_the_mean_size": 4.6, "mean_absolute_difference_in_changes_between_members_as_percent_of_their_mean_size": 2.1}, "PBEsol against r²SCAN+rVV10": {"on_each_member's_sign": {"agree": 3, "disagree": 0}, "on_each_pair's_order": {"agree": 2, "disagree": 0, "too_close_to_tell": 1}, "mean_difference": 1.6, "mean_absolute_difference_as_percent_of_the_mean_size": 6.5, "mean_absolute_difference_in_changes_between_members_as_percent_of_their_mean_size": 31.9}, "LDA against r²SCAN+rVV10": {"on_each_member's_sign": {"agree": 3, "disagree": 0}, "on_each_pair's_order": {"agree": 3, "disagree": 0}, "mean_difference": -0.5, "mean_absolute_difference_as_percent_of_the_mean_size": 2.8, "mean_absolute_difference_in_changes_between_members_as_percent_of_their_mean_size": 38.3}, "HSE06 against r²SCAN+rVV10": {"on_each_member's_sign": {"agree": 3, "disagree": 0}, "on_each_pair's_order": {"agree": 3, "disagree": 0}, "mean_difference": 0.367, "mean_absolute_difference_as_percent_of_the_mean_size": 2.0, "mean_absolute_difference_in_changes_between_members_as_percent_of_their_mean_size": 23.4}}}, {"quantity": "the polar phase's e33, in C/m²", "methods_and_checks": ["DFT, for one domain at 0 K, from structures that the learned potential PET-MAD proposed. Each functional has its own relaxations. Signs are for an axis along the polarisation, as counted from the fluorite structure. This quantity wasn't checked against measurements in HfO2 or ZrO2."], "members": [{"member": "Hf0.5Zr0.5O2", "r²SCAN+rVV10": -1.67, "r²SCAN": -1.57, "PBEsol": -1.56, "LDA": -1.76, "HSE06": -1.61}, {"member": "HfO2", "note": "Its own record lists a doubt. The polar phase's atoms moved further after its cell was relaxed, which leaves a stress of 0.6 GPa in r²SCAN+rVV10 and 0.5 GPa in r²SCAN.", "r²SCAN+rVV10": -1.57, "r²SCAN": -1.53, "PBEsol": -1.25, "LDA": -1.23, "HSE06": -1.27}, {"member": "ZrO2", "r²SCAN+rVV10": -1.51, "r²SCAN": -1.43, "PBEsol": -1.3, "LDA": -1.39, "HSE06": -1.33}], "agreement": {"margin": 0.015, "all methods": {"on_each_member's_sign": {"agree": 3, "disagree": 0}, "on_each_pair's_order": {"agree": 2, "disagree": 1}}, "r²SCAN against r²SCAN+rVV10": {"on_each_member's_sign": {"agree": 3, "disagree": 0}, "on_each_pair's_order": {"agree": 3, "disagree": 0}, "mean_difference": 0.0733, "mean_absolute_difference_as_percent_of_the_mean_size": 4.6, "mean_absolute_difference_in_changes_between_members_as_percent_of_their_mean_size": 37.5}, "PBEsol against r²SCAN+rVV10": {"on_each_member's_sign": {"agree": 3, "disagree": 0}, "on_each_pair's_order": {"agree": 2, "disagree": 1}, "mean_difference": 0.213, "mean_absolute_difference_as_percent_of_the_mean_size": 13.5, "mean_absolute_difference_in_changes_between_members_as_percent_of_their_mean_size": 131.3}, "LDA against r²SCAN+rVV10": {"on_each_member's_sign": {"agree": 3, "disagree": 0}, "on_each_pair's_order": {"agree": 2, "disagree": 1}, "mean_difference": 0.123, "mean_absolute_difference_as_percent_of_the_mean_size": 11.6, "mean_absolute_difference_in_changes_between_members_as_percent_of_their_mean_size": 268.8}, "HSE06 against r²SCAN+rVV10": {"on_each_member's_sign": {"agree": 3, "disagree": 0}, "on_each_pair's_order": {"agree": 2, "disagree": 1}, "mean_difference": 0.18, "mean_absolute_difference_as_percent_of_the_mean_size": 11.4, "mean_absolute_difference_in_changes_between_members_as_percent_of_their_mean_size": 150.0}}}, {"quantity": "the polar phase's d33 with its plane clamped, in pm/V", "methods_and_checks": ["DFT, for one domain at 0 K, from structures that the learned potential PET-MAD proposed. Each functional has its own relaxations. Signs are for an axis along the polarisation, as counted from the fluorite structure. This quantity wasn't checked against measurements in HfO2 or ZrO2."], "members": [{"member": "Hf0.5Zr0.5O2", "r²SCAN+rVV10": -4.61, "r²SCAN": -4.33, "PBEsol": -4.44, "LDA": -4.89, "HSE06": -4.32}, {"member": "HfO2", "note": "Its own record lists a doubt. The polar phase's atoms moved further after its cell was relaxed, which leaves a stress of 0.6 GPa in r²SCAN+rVV10 and 0.5 GPa in r²SCAN.", "r²SCAN+rVV10": -4.18, "r²SCAN": -4.09, "PBEsol": -3.33, "LDA": -3.08, "HSE06": -3.19}, {"member": "ZrO2", "r²SCAN+rVV10": -4.07, "r²SCAN": -3.86, "PBEsol": -3.61, "LDA": -3.67, "HSE06": -3.46}], "agreement": {"margin": 0.05, "all methods": {"on_each_member's_sign": {"agree": 3, "disagree": 0}, "on_each_pair's_order": {"agree": 2, "disagree": 1}}, "r²SCAN against r²SCAN+rVV10": {"on_each_member's_sign": {"agree": 3, "disagree": 0}, "on_each_pair's_order": {"agree": 3, "disagree": 0}, "mean_difference": 0.193, "mean_absolute_difference_as_percent_of_the_mean_size": 4.5, "mean_absolute_difference_in_changes_between_members_as_percent_of_their_mean_size": 35.2}, "PBEsol against r²SCAN+rVV10": {"on_each_member's_sign": {"agree": 3, "disagree": 0}, "on_each_pair's_order": {"agree": 2, "disagree": 1}, "mean_difference": 0.493, "mean_absolute_difference_as_percent_of_the_mean_size": 11.5, "mean_absolute_difference_in_changes_between_members_as_percent_of_their_mean_size": 125.9}, "LDA against r²SCAN+rVV10": {"on_each_member's_sign": {"agree": 3, "disagree": 0}, "on_each_pair's_order": {"agree": 2, "disagree": 1}, "mean_difference": 0.407, "mean_absolute_difference_as_percent_of_the_mean_size": 13.8, "mean_absolute_difference_in_changes_between_members_as_percent_of_their_mean_size": 255.6}, "HSE06 against r²SCAN+rVV10": {"on_each_member's_sign": {"agree": 3, "disagree": 0}, "on_each_pair's_order": {"agree": 2, "disagree": 1}, "mean_difference": 0.63, "mean_absolute_difference_as_percent_of_the_mean_size": 14.7, "mean_absolute_difference_in_changes_between_members_as_percent_of_their_mean_size": 129.6}}}, {"quantity": "the tetragonal phase's mean static permittivity", "methods_and_checks": ["DFT, for one domain at 0 K, from structures that the learned potential PET-MAD proposed. Each functional has its own relaxations. Against measurements, the static permittivity of stress-free cells in r²SCAN+rVV10 had errors of −31 to +145% (8 values) in HfO2 and its alloys and −11 to +27% (6 values) in ZrO2 and its alloys."], "members": [{"member": "Hf0.5Zr0.5O2", "note": "In every method the tetragonal cell has distorted with the cell's own period, and only 27 to 35% of the Hf and Zr that could have eight bonds keep them. That can halve its permittivity. The tetragonal phase's ions don't respond linearly to fields of ±1 MV/cm in r²SCAN+rVV10, so its linear values may hold only for much smaller ones.", "r²SCAN+rVV10": 38.2, "r²SCAN": 35.1, "PBEsol": 35.3, "HSE06": 33.7}, {"member": "HfO2", "note": "In every method the tetragonal cell has distorted with the cell's own period, and only 15 to 50% of the Hf and Zr that could have eight bonds keep them. That can halve its permittivity.", "r²SCAN+rVV10": 36.9, "r²SCAN": 43.0, "PBEsol": 34.2, "LDA": 35.5, "HSE06": 38.4}, {"member": "ZrO2", "note": "In r²SCAN and HSE06 the tetragonal cell has distorted with the cell's own period, and only 23 to 35% of the Hf and Zr that could have eight bonds keep them. That can halve its permittivity. The other methods are in a less distorted form. In r²SCAN+rVV10 the tetragonal cell would deform if it were wholly free, so its permittivity is only that of a held cell. The other methods weren't tested for that. The tetragonal phase's ions don't respond linearly to fields of ±1 MV/cm in r²SCAN+rVV10, so its linear values may hold only for much smaller ones.", "PBEsol": 63.0, "LDA": 42.2, "HSE06": 31.2}]}, {"quantity": "the monoclinic phase's mean static permittivity", "methods_and_checks": ["DFT, for one domain at 0 K, from structures that the learned potential PET-MAD proposed. Each functional has its own relaxations. Against measurements, the static permittivity of stress-free cells in r²SCAN+rVV10 had errors of −31 to +145% (8 values) in HfO2 and its alloys and −11 to +27% (6 values) in ZrO2 and its alloys."], "members": [{"member": "Hf0.5Zr0.5O2", "r²SCAN+rVV10": 19.2, "r²SCAN": 19.6, "PBEsol": 20.1, "LDA": 19.0, "HSE06": 18.9}, {"member": "HfO2", "r²SCAN+rVV10": 18.1, "r²SCAN": 18.5, "PBEsol": 19.1, "LDA": 18.1, "HSE06": 17.9}, {"member": "ZrO2", "r²SCAN+rVV10": 20.3, "r²SCAN": 20.8, "PBEsol": 21.2, "LDA": 20.0, "HSE06": 20.0}], "agreement": {"margin": 0.2, "all methods": {"on_each_member's_sign": {"agree": 3, "disagree": 0}, "on_each_pair's_order": {"agree": 3, "disagree": 0}}, "r²SCAN against r²SCAN+rVV10": {"on_each_member's_sign": {"agree": 3, "disagree": 0}, "on_each_pair's_order": {"agree": 3, "disagree": 0}, "mean_difference": 0.433, "mean_absolute_difference_as_percent_of_the_mean_size": 2.3, "mean_absolute_difference_in_changes_between_members_as_percent_of_their_mean_size": 4.5}, "PBEsol against r²SCAN+rVV10": {"on_each_member's_sign": {"agree": 3, "disagree": 0}, "on_each_pair's_order": {"agree": 3, "disagree": 0}, "mean_difference": 0.933, "mean_absolute_difference_as_percent_of_the_mean_size": 4.9, "mean_absolute_difference_in_changes_between_members_as_percent_of_their_mean_size": 4.5}, "LDA against r²SCAN+rVV10": {"on_each_member's_sign": {"agree": 3, "disagree": 0}, "on_each_pair's_order": {"agree": 3, "disagree": 0}, "mean_difference": -0.167, "mean_absolute_difference_as_percent_of_the_mean_size": 0.9, "mean_absolute_difference_in_changes_between_members_as_percent_of_their_mean_size": 13.6}, "HSE06 against r²SCAN+rVV10": {"on_each_member's_sign": {"agree": 3, "disagree": 0}, "on_each_pair's_order": {"agree": 3, "disagree": 0}, "mean_difference": -0.267, "mean_absolute_difference_as_percent_of_the_mean_size": 1.4, "mean_absolute_difference_in_changes_between_members_as_percent_of_their_mean_size": 4.5}}}]}